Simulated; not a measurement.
{"formula": "MgV2Co3Sb3", "space_group": "Cc", "property": "Mössbauer parameters", "of": {"nucleus": "121Sb"}, "method": {"name": "r²SCAN", "program": "dft", "known_error": "In our tests its isomer shifts missed 16 measured ones by 0.5 mm/s on average, and its quadrupole couplings missed 83 measured ones of various elements, three of them Sb's, by 10% in the median."}, "notes": ["The parameters are for atoms at rest. Velocities are for the γ ray of 37.13 keV. The coupling is eQVzz, for the ground level's tabulated quadrupole moment Q of −543 mb (Stone, IAEA, INDC(NDS)-0833, 2021). A site's number counts its element's sites in the structure's order.", "The isomer shift is against InSb, from the density at the nucleus by a straight line that is fitted to the measured shifts of 16 sites. In our tests that line put InSb itself at +0.47 mm/s, and not at zero. How well it ranks similar crystals hasn't been tested.", "Spin–orbit coupling is left out, which can move the gradients at and beside Sb. In our tests it moved some heavy elements' by next to nothing, and Bi's in Bi₂Se₃ by over half.", "Where the asymmetry is near 1, the signs and Vzz's axis say little."], "caution": "The crystal's structure or ground state is in some doubt; see the notes after the results.", "structure": {"cell": {"a": 7.123, "b": 12.322, "c": 7.137, "beta": 109.56}, "sites": [["Mg", "4a", 0, 0.0841, 0], ["V", "4a", 0.0009, 0.2497, 0.4914], ["V", "4a", 0.4909, 0.0842, 0.4917], ["Co", "4a", 0.1033, 0.416, 0.3605], ["Co", "4a", 0.1278, 0.2599, 0.8604], ["Co", "4a", 0.1396, 0.0962, 0.3879], ["Sb", "4a", 0.2414, 0.0825, 0.7526], ["Sb", "4a", 0.2505, 0.2542, 0.2382], ["Sb", "4a", 0.2506, 0.4207, 0.7409]], "relaxed_in": "r²SCAN", "starting_structure": "a calculated one from the Open Quantum Materials Database"}, "values": {"sites": {"Sb1": {"isomer_shift_mm_per_s": 2.88, "quadrupole_coupling_mm_per_s": 1.18, "Vzz_1e21_V_per_m2": -2.7, "asymmetry": 0.13, "Vzz_axis": "at 61° to its shortest bond (to Co)"}, "Sb2": {"isomer_shift_mm_per_s": 2.9, "quadrupole_coupling_mm_per_s": -1.22, "Vzz_1e21_V_per_m2": 2.78, "asymmetry": 0.72, "Vzz_axis": "at 69° to its shortest bond (to Co)"}, "Sb3": {"isomer_shift_mm_per_s": 2.78, "quadrupole_coupling_mm_per_s": -0.77, "Vzz_1e21_V_per_m2": 1.76, "asymmetry": 0.89, "Vzz_axis": "at 82° to its shortest bond (to Co)"}}, "mean_isomer_shift_mm_per_s": 2.86}, "ground_state": {"method": "r²SCAN", "program": "dft", "energy_above_hull_meV_per_atom": 0, "magnetic_order": "none"}, "notes_on_the_results": {"notes": ["By Löwdin's projections, Sb1's valence shell holds 1.59 s and 3.93 p electrons, of which the p orbital along the axis of Vzz holds 1.30 electrons, and the two across it 1.32 each on average; Sb2's valence shell holds 1.59 s and 3.93 p electrons, of which the p orbital along the axis of Vzz holds 1.35 electrons, and the two across it 1.29 each on average; Sb3's valence shell holds 1.60 s and 3.95 p electrons, of which the p orbital along the axis of Vzz holds 1.32 electrons, and the two across it 1.31 each on average. These counts move charge from anions to cations, so they compare only between sites with like neighbours, and to about 0.03 electron. In our tests an imbalance of under 0.2 electron followed the gradient poorly. In a few test crystals an s electron was worth about −19 mm/s of shift, and a p electron +1.", "The remaining notes are on the crystal's structure and ground state.", "Without spin–orbit coupling, a narrow gap in r²SCAN of a compound of Sb, Te, Hg or Tl can be too wide as well as too narrow."]}, "run_times": {"this_property": ["r²SCAN single point with electric field gradients (18 atoms, 135 k-points): 37 s on 16 vCPUs (AMD EPYC).", "r²SCAN single point (18 atoms, 135 k-points): 46 s on 16 vCPUs (AMD EPYC).", "Together these used 22 vCPU-minutes."]}}